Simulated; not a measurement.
{"material": "amorphous SiO₂/largely crystalline HfO₂ with an oxide layer of 50% Ba and 50% Ga", "family": "dipole layers between amorphous silica and largely crystalline hafnia", "design": {"dopant": "Ga", "codopant": "Ba", "share": 50}, "added_cations_1e14_per_cm2": {"Ba": 3.63, "Ga": 3.63}, "method": "Learned potentials made this structure. NEP89 quenched the two films, and PET-MAD relaxed them, and then, with every mass set to 25 u, melted the middle of the stack at 5000 K, held it at 3200 K for 4.5 ps, cooled it to 1400 K in 9 ps and then to 100 K, and relaxed it. r²SCAN at 500 eV (PAW, Γ point, dipole correction) then relaxed it for up to 12 steps, towards 0.12 eV/Å. Atoms tagged 0 stayed where the potentials put them, and those tagged 2 moved as one body. The undoped stacks' and crystalline oxides' values were calculated beforehand in the DFT code, with the same PAW files. A threshold shift is the vacuum step of a blank, which is the same stack with a layer of HfO₂, less this stack's.", "check_against_measurements": "This method missed its check: for six elements, differences between mean shifts were 0.32 V off, where 0.25 was allowed and predicting no change gives 0.44. That supports a large change's direction, and not its size. The other quantities are unchecked. No measured shift was compared for Ba. No measured shift was compared for Ga.", "limits": "There is no silicon channel, gate metal or fixed charge, and the layer was put at the interface by hand. The potentials have no explicit long-range electrostatics. PET-MAD's energies favour large dipoles more than r²SCAN's do, so it probably exaggerates differences between layers. The slab's free faces can set its gap. The melt's height is fixed by an assumed volume for each oxide, which the added thickness mostly repeats.", "note": "This is one small glass. Its step scatters from glass to glass by 0.6 to 1.2 V, depending on the layer, so only the mean of many is a prediction. A state's shares are as the DFT code divides it among the atoms, and another division would give other shares.", "zero_of_the_shifts": "The blank only adds HfO₂ to HfO₂, which should shift nothing, yet its vacuum step lies 0.26 ± 0.05 V from that of the stack with no layer, for an unknown cause. So the zero of these shifts is unsure by about that much, and those from the blank were mostly more negative than the measured ones.", "threshold_shift_of_all_cells_V": {"mean": -0.695, "standard_error": 0.082, "cells": 128, "mean_from_the_stack_with_no_layer": -0.43}, "r2SCAN": {"vacuum_step_hafnia_less_silica_eV": -0.404, "slab_gap_eV": 4.155, "highest_filled_state_shares": {"O": 0.94, "Si": 0.0, "Hf": 0.05, "Ga": 0.0, "Ba": 0.01}, "lowest_empty_state_shares": {"O": 0.65, "Si": 0.11, "Hf": 0.1, "Ga": 0.07, "Ba": 0.07}, "threshold_shift_V": -0.594, "largest_force_left_eV_per_angstrom": 0.099, "dopants": {"Ba": {"effective_coordination_number": 5.26, "oxygen_bond_angstrom": 2.698, "share_of_its_oxygens_on_Si": 0.22, "share_of_its_oxygens_on_Hf": 0.78}, "Ga": {"effective_coordination_number": 4.25, "oxygen_bond_angstrom": 1.872, "share_of_its_oxygens_on_Si": 0.31, "share_of_its_oxygens_on_Hf": 0.69}}, "Si_O_Si_bridges": 45, "oxygens_on_one_Si": 6, "O_O_bonds": 0}, "structure_from_the_learned_potentials": {"cell_angstrom": [10.5, 10.5, 29.0], "elements": "O O Si Si Si Si O Si O O O Si O O O O O O O O Si Si Si Si O O O O O O O Si O O O O O O Si O Si O O O Si Si Si Si O O Si Si Si O O O Si O O O O O O Si Si Si O O O O O O Hf O O O Hf O Hf O O Hf Hf O Hf O O O O Hf O Hf Hf O O O O O O O O O O O O O O O O Hf O O Hf Hf O Hf O O O O Hf Hf Hf O Hf Hf Hf Hf O O O O O O Hf O O O O Hf Hf O O Hf Ga O Ba Ga Ga O O O Ba O O Ba O O O Ba O Ga", "tags": "010000111110011101010010010000100010011011011011111011111011000100110000112111222221222122211122112221212111111212222112121212211211222112112121111111111111111111", "positions_angstrom": [[1.488, 1.186, 6.976], [3.908, 1.585, 9.862], [5.208, 3.607, 6.32], [2.001, 6.512, 8.541], [0.108, 1.765, 7.671], [2.524, 10.424, 6.75], [0.231, 3.782, 11.85], [7.282, 0.543, 12.171], [3.895, 3.391, 11.943], [3.912, 0.734, 12.404], [6.361, 1.829, 11.66], [10.142, 4.735, 7.971], [2.964, 9.984, 8.269], [8.063, 0.02, 10.822], [4.617, 9.656, 10.373], [8.221, 1.077, 13.371], [0.076, 7.246, 5.177], [8.591, 7.863, 13.331], [6.92, 10.474, 6.189], [6.17, 9.919, 12.574], [5.449, 0.636, 6.523], [6.545, 5.991, 6.462], [4.588, 4.847, 11.743], [3.738, 6.014, 6.185], [5.057, 3.62, 7.937], [6.696, 3.759, 9.825], [7.717, 6.801, 5.706], [5.443, 2.107, 5.843], [2.614, 6.814, 5.353], [1.752, 9.341, 5.818], [1.921, 7.388, 9.916], [5.653, 4.68, 9.0], [9.348, 0.839, 7.161], [1.266, 7.563, 7.545], [10.149, 9.14, 9.506], [9.539, 5.99, 7.15], [3.376, 6.123, 7.77], [3.908, 8.593, 12.738], [9.546, 4.438, 11.021], [9.103, 8.836, 6.292], [4.65, 9.814, 12.008], [0.301, 1.528, 9.276], [10.342, 3.314, 7.19], [10.3, 0.847, 11.873], [6.835, 3.329, 11.358], [9.23, 7.217, 6.106], [3.486, 1.937, 11.381], [9.031, 7.396, 11.902], [4.634, 5.246, 10.151], [9.374, 4.449, 9.4], [0.874, 0.949, 10.692], [4.172, 0.146, 9.148], [3.658, 7.246, 13.631], [8.425, 3.325, 11.634], [9.037, 5.806, 11.67], [1.645, 9.971, 10.727], [0.882, 8.562, 10.403], [7.96, 9.428, 8.386], [1.911, 1.996, 11.298], [8.144, 7.948, 10.639], [6.523, 4.466, 5.894], [3.907, 4.44, 5.757], [3.986, 0.092, 6.003], [8.542, 9.301, 9.861], [1.427, 7.761, 5.928], [8.323, 10.082, 6.959], [6.118, 4.496, 12.25], [3.901, 5.97, 12.617], [5.176, 6.732, 5.995], [1.083, 5.178, 8.581], [6.45, 5.825, 8.113], [5.37, 0.556, 8.142], [7.689, 1.441, 19.615], [2.327, 0.27, 20.191], [7.555, 4.206, 22.001], [7.756, 8.228, 17.65], [2.272, 9.429, 18.12], [9.457, 8.118, 19.583], [7.556, 7.987, 23.38], [0.56, 6.74, 21.798], [4.056, 4.212, 22.01], [5.806, 5.323, 22.284], [4.054, 7.99, 23.386], [9.973, 7.963, 15.852], [5.806, 0.079, 22.293], [0.556, 4.211, 22.01], [9.305, 1.441, 23.773], [6.005, 8.315, 19.962], [2.305, 1.446, 23.78], [4.055, 2.742, 23.404], [5.806, 1.443, 23.77], [0.6, 6.803, 19.657], [7.676, 7.223, 19.543], [0.566, 0.009, 18.14], [2.306, 9.138, 23.817], [2.306, 3.891, 23.823], [5.486, 4.865, 16.643], [9.075, 3.337, 16.757], [9.302, 3.886, 23.822], [0.558, 9.465, 22.0], [4.048, 1.493, 21.817], [4.571, 7.52, 17.826], [2.304, 6.696, 23.764], [5.76, 0.81, 19.979], [7.554, 1.488, 21.815], [9.532, 2.673, 19.608], [1.972, 2.68, 19.547], [2.492, 8.127, 19.687], [9.282, 5.623, 20.2], [1.253, 6.999, 15.995], [10.026, 2.453, 14.562], [4.044, 6.741, 21.8], [8.348, 1.564, 15.833], [0.558, 7.988, 23.385], [5.808, 9.134, 23.812], [2.306, 0.084, 22.298], [7.556, 9.461, 21.994], [2.376, 8.857, 16.265], [2.332, 5.534, 20.046], [4.054, 9.465, 22.0], [3.869, 1.592, 19.612], [0.555, 2.741, 23.405], [8.999, 4.296, 18.59], [9.307, 6.691, 23.752], [9.517, 9.133, 17.468], [9.306, 5.322, 22.284], [2.305, 5.328, 22.289], [4.357, 7.281, 19.8], [5.602, 5.598, 19.986], [5.809, 3.888, 23.823], [4.229, 3.376, 18.546], [0.763, 7.843, 17.914], [5.804, 6.694, 23.751], [0.557, 1.493, 21.818], [7.556, 2.739, 23.401], [8.032, 0.653, 17.825], [9.271, 0.252, 20.251], [9.304, 9.132, 23.81], [0.093, 5.429, 15.371], [2.252, 4.27, 18.348], [9.307, 0.078, 22.293], [3.695, 0.472, 17.962], [7.554, 6.735, 21.796], [0.495, 1.274, 19.738], [5.866, 4.51, 18.458], [2.703, 5.734, 16.852], [0.199, 9.588, 13.91], [4.41, 6.343, 16.46], [0.214, 3.685, 15.781], [0.375, 5.177, 18.29], [7.591, 5.692, 18.174], [7.132, 3.249, 18.919], [8.042, 6.352, 15.355], [0.111, 7.948, 11.702], [4.757, 7.124, 14.833], [4.252, 2.638, 15.776], [1.693, 3.156, 16.71], [2.142, 7.214, 14.162], [9.307, 10.378, 15.842], [5.832, 9.739, 17.048], [6.424, 1.476, 15.688], [9.79, 2.37, 12.764]]}, "structure_after_r2SCAN": {"cell_angstrom": [10.5, 10.5, 29.0], "elements": "O O Si Si Si Si O Si O O O Si O O O O O O O O Si Si Si Si O O O O O O O Si O O O O O O Si O Si O O O Si Si Si Si O O Si Si Si O O O Si O O O O O O Si Si Si O O O O O O Hf O O O Hf O Hf O O Hf Hf O Hf O O O O Hf O Hf Hf O O O O O O O O O O O O O O O O Hf O O Hf Hf O Hf O O O O Hf Hf Hf O Hf Hf Hf Hf O O O O O O Hf O O O O Hf Hf O O Hf Ga O Ba Ga Ga O O O Ba O O Ba O O O Ba O Ga", "tags": "010000111110011101010010010000100010011011011011111011111011000100110000112111222221222122211122112221212111111212222112121212211211222112112121111111111111111111", "positions_angstrom": [[1.488, 1.186, 6.976], [3.862, 1.584, 9.848], [5.208, 3.607, 6.32], [2.001, 6.512, 8.541], [0.108, 1.765, 7.671], [2.524, 10.424, 6.75], [0.218, 3.684, 11.821], [7.25, 0.51, 12.129], [3.833, 3.403, 11.91], [3.91, 0.751, 12.396], [6.332, 1.787, 11.582], [10.142, 4.735, 7.971], [2.964, 9.984, 8.269], [8.012, -0.044, 10.794], [4.633, 9.665, 10.363], [8.189, 1.098, 13.295], [0.076, 7.246, 5.177], [8.532, 7.836, 13.274], [6.92, 10.474, 6.189], [6.137, 9.905, 12.579], [5.449, 0.636, 6.523], [6.545, 5.991, 6.462], [4.584, 4.831, 11.719], [3.738, 6.014, 6.185], [5.057, 3.62, 7.937], [6.702, 3.754, 9.802], [7.717, 6.801, 5.706], [5.443, 2.107, 5.843], [2.614, 6.814, 5.353], [1.752, 9.341, 5.818], [1.934, 7.376, 9.914], [5.653, 4.68, 9.0], [9.348, 0.839, 7.161], [1.266, 7.563, 7.545], [10.166, 9.135, 9.49], [9.539, 5.99, 7.15], [3.376, 6.123, 7.77], [3.819, 8.625, 12.687], [9.55, 4.391, 11.017], [9.103, 8.836, 6.292], [4.624, 9.822, 11.996], [0.313, 1.526, 9.265], [10.342, 3.314, 7.19], [10.26, 0.725, 11.791], [6.826, 3.286, 11.324], [9.23, 7.217, 6.106], [3.448, 1.934, 11.37], [9.052, 7.367, 11.882], [4.631, 5.24, 10.135], [9.374, 4.435, 9.392], [0.868, 0.895, 10.664], [4.172, 0.146, 9.148], [3.631, 7.259, 13.567], [8.402, 3.308, 11.624], [9.109, 5.772, 11.674], [1.686, 9.945, 10.681], [0.893, 8.55, 10.399], [7.96, 9.428, 8.386], [1.874, 1.936, 11.335], [8.191, 7.873, 10.577], [6.523, 4.466, 5.894], [3.907, 4.44, 5.757], [3.986, 0.092, 6.003], [8.555, 9.259, 9.85], [1.427, 7.761, 5.928], [8.323, 10.082, 6.959], [6.093, 4.427, 12.236], [3.975, 5.99, 12.584], [5.176, 6.732, 5.995], [1.083, 5.178, 8.581], [6.45, 5.825, 8.113], [5.37, 0.556, 8.142], [7.718, 1.365, 19.423], [2.374, 0.167, 19.97], [7.584, 4.108, 21.79], [7.71, 8.176, 17.501], [2.344, 9.265, 17.862], [9.481, 8.004, 19.35], [7.585, 7.889, 23.168], [0.59, 6.642, 21.587], [4.085, 4.114, 21.799], [5.835, 5.224, 22.073], [4.083, 7.892, 23.174], [9.925, 7.781, 15.74], [5.835, -0.02, 22.081], [0.585, 4.113, 21.799], [9.334, 1.343, 23.561], [5.987, 8.21, 19.767], [2.334, 1.348, 23.569], [4.084, 2.644, 23.192], [5.835, 1.345, 23.559], [0.647, 6.72, 19.46], [7.674, 7.132, 19.344], [0.602, -0.125, 17.931], [2.335, 9.04, 23.605], [2.334, 3.792, 23.612], [5.502, 4.975, 16.49], [9.108, 3.266, 16.546], [9.331, 3.788, 23.61], [0.587, 9.367, 21.789], [4.077, 1.395, 21.606], [4.266, 7.732, 17.643], [2.333, 6.598, 23.552], [5.792, 0.724, 19.764], [7.583, 1.39, 21.604], [9.584, 2.561, 19.365], [2.01, 2.562, 19.312], [2.428, 8.042, 19.586], [9.324, 5.514, 19.996], [1.189, 6.809, 15.826], [10.188, 2.193, 14.464], [4.073, 6.643, 21.588], [8.369, 1.464, 15.698], [0.586, 7.89, 23.174], [5.837, 9.036, 23.6], [2.335, -0.014, 22.086], [7.585, 9.363, 21.782], [2.19, 8.837, 15.959], [2.384, 5.438, 19.827], [4.083, 9.367, 21.789], [3.901, 1.462, 19.365], [0.584, 2.643, 23.193], [9.051, 4.21, 18.404], [9.336, 6.593, 23.541], [9.522, 9.011, 17.309], [9.335, 5.224, 22.073], [2.334, 5.23, 22.078], [4.315, 7.227, 19.636], [5.596, 5.559, 19.723], [5.838, 3.79, 23.611], [4.28, 3.283, 18.297], [0.84, 7.718, 17.714], [5.833, 6.596, 23.539], [0.586, 1.395, 21.606], [7.584, 2.641, 23.189], [8.044, 0.597, 17.628], [9.294, 0.148, 20.032], [9.333, 9.033, 23.599], [0.1, 5.261, 15.112], [2.291, 4.157, 18.161], [9.336, -0.02, 22.082], [3.733, 0.351, 17.718], [7.583, 6.636, 21.585], [0.533, 1.137, 19.52], [5.904, 4.433, 18.252], [2.735, 5.646, 16.665], [0.375, 9.565, 13.934], [4.374, 6.414, 16.37], [0.266, 3.542, 15.608], [0.422, 5.095, 18.05], [7.644, 5.608, 17.971], [7.168, 3.19, 18.751], [8.009, 6.227, 15.205], [0.12, 7.947, 11.693], [4.734, 7.236, 14.764], [4.287, 2.73, 15.523], [1.771, 3.06, 16.504], [2.107, 7.09, 14.014], [9.199, 10.199, 15.649], [5.869, 9.699, 16.719], [6.443, 1.522, 15.524], [9.788, 2.25, 12.699]]}, "run_times": ["melt and quench of 2 cells with the learned potential PET-MAD, 64 runs (162 atoms): 2,363 to 5,085 s each on 4 vCPUs (AMD EPYC, Intel Xeon).", "r²SCAN relaxation, 128 runs (162 atoms): 105 to 721 s each on 16 vCPUs (AMD EPYC, Intel Xeon).", "HSE06 single point, 4 runs (162 atoms): 420 to 1,134 s each on 16 vCPUs (AMD EPYC, Intel Xeon)."]}